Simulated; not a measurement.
{"series": "Pb on Si in SiGe", "what_changes": "the dopant's concentration, and with it the shape of its ordered array", "about": "These values are gathered from the members' own records, and the series may have further members that aren't given here. A pair of members is compared in the methods that have both. The methods disagree on it if two put it in opposite orders, each by more than any stated margin, and it's otherwise too close to tell if one is within that margin. Signs are counted likewise. A percentage is null where the mean size is within the margin. Agreement between methods doesn't show that they're right.", "quantities": [{"quantity": "free electrons for each dopant, with holes negative", "methods_and_checks": ["Plane-wave PAW calculations in VASP 6.6.1 (our patched build) of ordered supercells with the undoped lattice, on r²SCAN's structures (with rVV10 in a layered host), with no spin–orbit coupling. Our own script unfolds their bands onto the host's."], "members": [{"member": "1.56% of the Si sites (3.7×10²⁰ cm⁻³)", "HSE06": 0.0, "r²SCAN": 0.0, "TASK": 0.0, "LAK": 0.0}, {"member": "3.12% of the Si sites (7.3×10²⁰ cm⁻³)", "HSE06": 0.0, "r²SCAN": 0.0, "TASK": 0.0, "LAK": 0.0}, {"member": "6.25% of the Si sites (1.5×10²¹ cm⁻³)", "HSE06": 0.0, "r²SCAN": 0.0, "TASK": 0.0, "LAK": 0.0}], "agreement": {"margin": 0.15, "all methods": {"on_each_member's_sign": {"agree": 0, "disagree": 0, "too_close_to_tell": 3}, "on_each_pair's_order": {"agree": 0, "disagree": 0, "too_close_to_tell": 3}}, "r²SCAN against HSE06": {"on_each_member's_sign": {"agree": 0, "disagree": 0, "too_close_to_tell": 3}, "on_each_pair's_order": {"agree": 0, "disagree": 0, "too_close_to_tell": 3}, "mean_difference": 0.0, "mean_absolute_difference_as_percent_of_the_mean_size": null, "mean_absolute_difference_in_changes_between_members_as_percent_of_their_mean_size": null}, "TASK against HSE06": {"on_each_member's_sign": {"agree": 0, "disagree": 0, "too_close_to_tell": 3}, "on_each_pair's_order": {"agree": 0, "disagree": 0, "too_close_to_tell": 3}, "mean_difference": 0.0, "mean_absolute_difference_as_percent_of_the_mean_size": null, "mean_absolute_difference_in_changes_between_members_as_percent_of_their_mean_size": null}, "LAK against HSE06": {"on_each_member's_sign": {"agree": 0, "disagree": 0, "too_close_to_tell": 3}, "on_each_pair's_order": {"agree": 0, "disagree": 0, "too_close_to_tell": 3}, "mean_difference": 0.0, "mean_absolute_difference_as_percent_of_the_mean_size": null, "mean_absolute_difference_in_changes_between_members_as_percent_of_their_mean_size": null}}}, {"quantity": "the gap between the cell's own filled and empty bands, at the undoped lattice, in eV", "methods_and_checks": ["Plane-wave PAW calculations in VASP 6.6.1 (our patched build) of ordered supercells with the undoped lattice, on r²SCAN's structures (with rVV10 in a layered host), with no spin–orbit coupling. Our own script unfolds their bands onto the host's. It's over the k-points that were run, and counts the dopant's own bands. It's negative where they overlap, and isn't given where the carriers are clearly free or a band is partly filled."], "members": [{"member": "1.56% of the Si sites (3.7×10²⁰ cm⁻³)", "HSE06": 1.053, "r²SCAN": 0.739, "TASK": 1.065, "LAK": 1.064}, {"member": "3.12% of the Si sites (7.3×10²⁰ cm⁻³)", "HSE06": 1.023, "r²SCAN": 0.71, "TASK": 1.026, "LAK": 1.028}, {"member": "6.25% of the Si sites (1.5×10²¹ cm⁻³)", "HSE06": 0.977, "r²SCAN": 0.673, "TASK": 0.988, "LAK": 0.978}], "agreement": {"margin": 0.01, "all methods": {"on_each_member's_sign": {"agree": 3, "disagree": 0}, "on_each_pair's_order": {"agree": 3, "disagree": 0}}, "r²SCAN against HSE06": {"on_each_member's_sign": {"agree": 3, "disagree": 0}, "on_each_pair's_order": {"agree": 3, "disagree": 0}, "mean_difference": -0.31, "mean_absolute_difference_as_percent_of_the_mean_size": 30.5, "mean_absolute_difference_in_changes_between_members_as_percent_of_their_mean_size": 13.2}, "TASK against HSE06": {"on_each_member's_sign": {"agree": 3, "disagree": 0}, "on_each_pair's_order": {"agree": 3, "disagree": 0}, "mean_difference": 0.00867, "mean_absolute_difference_as_percent_of_the_mean_size": 0.9, "mean_absolute_difference_in_changes_between_members_as_percent_of_their_mean_size": 11.8}, "LAK against HSE06": {"on_each_member's_sign": {"agree": 3, "disagree": 0}, "on_each_pair's_order": {"agree": 3, "disagree": 0}, "mean_difference": 0.00567, "mean_absolute_difference_as_percent_of_the_mean_size": 0.6, "mean_absolute_difference_in_changes_between_members_as_percent_of_their_mean_size": 13.2}}}, {"quantity": "the change in the gap between the host's band edges, at the undoped lattice, in eV", "methods_and_checks": ["Plane-wave PAW calculations in VASP 6.6.1 (our patched build) of ordered supercells with the undoped lattice, on r²SCAN's structures (with rVV10 in a layered host), with no spin–orbit coupling. Our own script unfolds their bands onto the host's. None of these functionals has the carriers' dynamical screening, which narrows a real doped crystal's gap, and only the hybrid has part of their exchange. The gap's narrowing by carriers missed our check: for Si in β-Ga₂O₃ and Zn in GaAs, HSE06 gave only about 12% of that inferred from measurements, and the meta-GGAs about 5%. For 11 isovalent dopants in tetrahedral hosts and In₂O₃, HSE06's change of gap, with the lattice free, always had the measured sign, and a median error of 0.02 eV, or 18% (15 to 34% in the meta-GGAs). It missed our check on the differences between one host's dopants. The array's shape matters. For 147 dopants in two shapes of cell, scaled to one concentration, r²SCAN's change of gap differed by a median of 0.012 eV (28% of it), and for one in ten by over 0.04 eV, or more than its own size. The edges are the host's own, at Γ and at 0.83 of the way from Γ to X, and each is the mean of any states that the dopant splits, at one k-point of the cell. Its own states, a split-off one or another valley may lie further into the gap."], "members": [{"member": "1.56% of the Si sites (3.7×10²⁰ cm⁻³)", "HSE06": -0.039, "r²SCAN": -0.035, "TASK": -0.04, "LAK": -0.047}, {"member": "3.12% of the Si sites (7.3×10²⁰ cm⁻³)", "HSE06": -0.069, "r²SCAN": -0.064, "TASK": -0.077, "LAK": -0.084}, {"member": "6.25% of the Si sites (1.5×10²¹ cm⁻³)", "HSE06": -0.114, "r²SCAN": -0.101, "TASK": -0.117, "LAK": -0.134}], "agreement": {"margin": 0.01, "all methods": {"on_each_member's_sign": {"agree": 3, "disagree": 0}, "on_each_pair's_order": {"agree": 3, "disagree": 0}}, "r²SCAN against HSE06": {"on_each_member's_sign": {"agree": 3, "disagree": 0}, "on_each_pair's_order": {"agree": 3, "disagree": 0}, "mean_difference": 0.00733, "mean_absolute_difference_as_percent_of_the_mean_size": 9.9, "mean_absolute_difference_in_changes_between_members_as_percent_of_their_mean_size": 12.0}, "TASK against HSE06": {"on_each_member's_sign": {"agree": 3, "disagree": 0}, "on_each_pair's_order": {"agree": 3, "disagree": 0}, "mean_difference": -0.004, "mean_absolute_difference_as_percent_of_the_mean_size": 5.4, "mean_absolute_difference_in_changes_between_members_as_percent_of_their_mean_size": 9.3}, "LAK against HSE06": {"on_each_member's_sign": {"agree": 3, "disagree": 0}, "on_each_pair's_order": {"agree": 3, "disagree": 0}, "mean_difference": -0.0143, "mean_absolute_difference_as_percent_of_the_mean_size": 19.4, "mean_absolute_difference_in_changes_between_members_as_percent_of_their_mean_size": 16.0}}}, {"quantity": "the change in the gap once the lattice is free, in eV", "methods_and_checks": ["Plane-wave PAW calculations in VASP 6.6.1 (our patched build) of ordered supercells with the undoped lattice, on r²SCAN's structures (with rVV10 in a layered host), with no spin–orbit coupling. Our own script unfolds their bands onto the host's. None of these functionals has the carriers' dynamical screening, which narrows a real doped crystal's gap, and only the hybrid has part of their exchange. The gap's narrowing by carriers missed our check: for Si in β-Ga₂O₃ and Zn in GaAs, HSE06 gave only about 12% of that inferred from measurements, and the meta-GGAs about 5%. For 11 isovalent dopants in tetrahedral hosts and In₂O₃, HSE06's change of gap, with the lattice free, always had the measured sign, and a median error of 0.02 eV, or 18% (15 to 34% in the meta-GGAs). It missed our check on the differences between one host's dopants. The array's shape matters. For 147 dopants in two shapes of cell, scaled to one concentration, r²SCAN's change of gap differed by a median of 0.012 eV (28% of it), and for one in ten by over 0.04 eV, or more than its own size. The edges are the host's own, at Γ and at 0.83 of the way from Γ to X, and each is the mean of any states that the dopant splits, at one k-point of the cell. Its own states, a split-off one or another valley may lie further into the gap. To that is added the undoped host's change of gap, in r²SCAN, under the strain that would free the doped cell."], "members": [{"member": "1.56% of the Si sites (3.7×10²⁰ cm⁻³)", "HSE06": -0.03, "r²SCAN": -0.026, "TASK": -0.031, "LAK": -0.038}, {"member": "3.12% of the Si sites (7.3×10²⁰ cm⁻³)", "HSE06": -0.051, "r²SCAN": -0.046, "TASK": -0.06, "LAK": -0.066}, {"member": "6.25% of the Si sites (1.5×10²¹ cm⁻³)", "HSE06": -0.078, "r²SCAN": -0.065, "TASK": -0.081, "LAK": -0.098}], "agreement": {"margin": 0.01, "all methods": {"on_each_member's_sign": {"agree": 3, "disagree": 0}, "on_each_pair's_order": {"agree": 3, "disagree": 0}}, "r²SCAN against HSE06": {"on_each_member's_sign": {"agree": 3, "disagree": 0}, "on_each_pair's_order": {"agree": 3, "disagree": 0}, "mean_difference": 0.00733, "mean_absolute_difference_as_percent_of_the_mean_size": 13.8, "mean_absolute_difference_in_changes_between_members_as_percent_of_their_mean_size": 18.7}, "TASK against HSE06": {"on_each_member's_sign": {"agree": 3, "disagree": 0}, "on_each_pair's_order": {"agree": 3, "disagree": 0}, "mean_difference": -0.00433, "mean_absolute_difference_as_percent_of_the_mean_size": 8.2, "mean_absolute_difference_in_changes_between_members_as_percent_of_their_mean_size": 16.7}, "LAK against HSE06": {"on_each_member's_sign": {"agree": 3, "disagree": 0}, "on_each_pair's_order": {"agree": 3, "disagree": 0}, "mean_difference": -0.0143, "mean_absolute_difference_as_percent_of_the_mean_size": 27.0, "mean_absolute_difference_in_changes_between_members_as_percent_of_their_mean_size": 25.0}}}, {"quantity": "the lattice's mean linear strain over the dopants' density, in Å³", "methods_and_checks": ["r²SCAN in VASP 6.6.1 (our patched build): the stress of an ordered supercell, relaxed at the undoped lattice, over the host's stiffness. Against measured lattices, for 17 dopants in Si, Ge, diamond, GaAs, GaSb and two oxides, the median error in the strain over the dopants' density was 0.25 Å³, or 9%, with every sign right, which passed our check. In those oxides, Nb's in SrTiO₃ was 1% too large, and Sn's in In₂O₃ 37% too small. It has no layered host."], "members": [{"member": "1.56% of the Si sites (3.7×10²⁰ cm⁻³)", "r²SCAN": 5.28}, {"member": "3.12% of the Si sites (7.3×10²⁰ cm⁻³)", "r²SCAN": 5.29}, {"member": "6.25% of the Si sites (1.5×10²¹ cm⁻³)", "r²SCAN": 5.27}]}]}